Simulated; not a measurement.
{"formula": "K3Sc3ZrTe8", "space_group": "R-3m", "property": "Bader charges", "method": {"name": "r²SCAN+rVV10, with Bader's analysis of the density", "program": "our DFT code", "known_error": "In our tests on over 100 crystals, our DFT code's and VASP's mean charges of an element differed by 0.01 e in the median, and by about 0.3 e at most, in perchlorates, where our DFT code's match a calculation with all the electrons."}, "notes": ["Sites are numbered by element in the order of the structure's list, and are given only where an element's atoms differ by 0.05 e or more.", "A Bader charge is not an oxidation state: in a salt it's usually smaller, and in an alloy it also counts how the atoms share the space.", "Our own script averages the atoms' charges, and gives any maximum of the density on a bond between two like atoms of a non-metal or metalloid to those atoms.", "The values leave out spin–orbit coupling.", "The remaining notes are on the crystal's structure and ground state.", "Without spin–orbit coupling, a narrow gap in r²SCAN+rVV10 of a compound of Sb, Te, Hg or Tl can be too wide as well as too narrow.", "With spin–orbit coupling a gap in r²SCAN+rVV10 is usually too narrow, so it needn't be nearer the real one than the gap without."], "structure": {"cell": {"a": 8.403, "c": 24.644}, "sites": [["K", "9d", 0.5, 0, 0.5], ["Sc", "9e", 0.5, 0, 0], ["Zr", "3a", 0, 0, 0], ["Te", "6c", 0, 0, 0.2665], ["Te", "18h", 0.1661, 0.8339, 0.5996]], "relaxed_in": "r²SCAN+rVV10", "starting_structure": "a calculated one from the Alexandria database"}, "values": {"mean_charges_e": {"K": 0.79, "Sc": 1.71, "Zr": 1.86, "Te": -1.17}, "charges_of_unlike_sites_e": {"Te1": -1.24, "Te2": -1.15}, "mean_basin_volumes_Å3": {"K": 22.5, "Sc": 11.8, "Zr": 15.3, "Te": 47.1}}, "ground_state": {"method": "r²SCAN+rVV10", "program": "our DFT code", "energy_above_hull_meV_per_atom": 8, "magnetic_order": "none"}, "run_times": {"this_property": ["Our DFT code, r²SCAN+rVV10 single point with Bader charges (15 atoms, 108 k-points): 16 s on 16 vCPUs (Intel Xeon)."]}}